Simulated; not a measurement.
{"formula": "SrAu2GeS4", "space_group": "I222", "property": "band gap", "method": {"name": "HSE06, without phonons or spin–orbit coupling, but for the values that name the coupling", "program": "dft", "known_error": "In our tests on 150 semiconductors to which it gave 1 to 4 eV, HSE06 missed the measured gap by 0.3 eV on average, and was up to about 1 eV too narrow in ionic ones."}, "notes": ["The change that spin–orbit coupling makes to the gap is from HSE06 made self-consistent with it.", "In our tests on 16 gaps under 4 eV, HSE06 with the coupling was 0.2 eV narrower than measured on average, and it can be 1 eV narrower in an ionic crystal.", "Coordinates of k are in the reciprocal axes of the conventional cell."], "structure": {"cell": {"a": 6.351, "b": 7.498, "c": 7.934}, "sites": [["Sr", "2a", 0, 0, 0], ["Au", "4h", 0.5, 0.3054, 0], ["Ge", "2d", 0, 0.5, 0], ["S", "8k", 0.1982, 0.3243, 0.1648]], "relaxed_in": "r²SCAN+rVV10", "starting_structure": "a calculated one from the Alexandria database"}, "values": {"band_gap_eV": 1.49, "gap_type": "indirect", "valence_top_at": "zone-boundary point k = (0, 0, 1)", "conduction_bottom_at": "Γ", "least_direct_gap_eV": 1.81, "least_direct_gap_at": "zone-boundary point k = (0, 0, 1)", "band_gap_with_spin_orbit_eV": 1.43, "least_direct_gap_with_spin_orbit_eV": 1.76}, "ground_state": {"method": "r²SCAN+rVV10", "program": "dft", "energy_above_hull_meV_per_atom": 25, "band_gap_eV": 0.97, "band_gap_with_spin_orbit_eV": 0.92, "magnetic_order": "none"}, "run_times": {"this_property": ["HSE06 single point (8 atoms, 108 k-points): 20 s on 16 vCPUs (AMD EPYC).", "HSE06 single point with band energies (8 atoms, 3×3×3 k-mesh, bands at 1 k-point): 20 s on 16 vCPUs (AMD EPYC).", "HSE06+SOC single point with band energies (8 atoms, 3×3×3 k-mesh, bands at 1 k-point): 99 s on 16 vCPUs (AMD EPYC).", "Together these used 37 vCPU-minutes."]}}